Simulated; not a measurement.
{"formula": "MoPt6Zn", "space_group": "P4/mmm", "property": "orbital make-up of the electronic states", "method": {"name": "r²SCAN, with Löwdin's projections of the states", "program": "our DFT code", "known_error": "In our tests on 61 crystals, our DFT code and VASP agreed within 0.05 eV on a centre and 1 point on a share nine times in ten, but another choice of orbitals often changes a share by 10 to 60% of itself, and typically moves a centre by 0.1 eV, or by 0.3 for an early metal's d and 0.7 for a metal's p."}, "notes": ["Our DFT code projects the states on free atoms' orbitals, made orthogonal by Löwdin's method, and our own script averages over energy, so counts and shares are approximate.", "A shell's centre is the mean energy of the middle 80% of its filled states, over all its element's atoms, and its marks are the means around their 10% and 90% points. Its count includes its share of the bonds, so a formally empty shell has one too.", "In our tests against measurement (in arXiv:1505.05245 and arXiv:2007.11150), r²SCAN put the d states of Zn and Cd 1.6 to 3.2 eV too high.", "Energies are from the Fermi level, and states are counted down to −12 eV, or −17 for Mo 4d and Zn 3d. A shell may have gaps between its marks, so its centre is a mean and needn't be a level. Weight in a distant band can pull a mark far out, and the centre too.", "Densities of states are of both spins, and are converged to about 5%, except beside narrow peaks and in dips. Those at the Fermi level are averaged over about 0.1 eV, so beside a steep edge they take in its tail.", "The rest of the states lies in shells that aren't named, such as most elements' outer s, or in no orbital, as between the atoms. Most metals' empty p shells aren't projected on, so their neighbours' counts and shares take in part of that weight.", "These states are calculated without spin–orbit coupling, which would split Pt 5d."], "caution": "The crystal's structure or ground state is in some doubt; see the notes after the results.", "values": {"filled_shells": {"Mo 4d": {"electrons_per_atom": 5.1, "centre_eV": -3.88, "lower_mark_eV": -6.8, "upper_mark_eV": -0.9}, "Pt 5d": {"electrons_per_atom": 9.0, "centre_eV": -3.9, "lower_mark_eV": -6.5, "upper_mark_eV": -1.3}, "Zn 3d": {"electrons_per_atom": 10.0, "centre_eV": -7.55, "lower_mark_eV": -7.9, "upper_mark_eV": -6.3}}, "states_at_the_fermi_level_per_eV_per_atom": 0.51, "mean_states_per_eV_per_atom_in_ranges_from_the_fermi_level": {"−1.5 to 0 eV": 0.63, "−0.3 to 0 eV": 0.53, "0 to 0.3 eV": 0.76, "0 to 1.5 eV": 0.76}, "shares_at_the_fermi_level_percent": {"Pt 5d": 65, "Mo 4d": 28, "the rest": 6}, "states_at_the_fermi_level_per_eV_per_atom_of_its_element": {"Mo 4d": 1.16, "Pt 5d": 0.45, "Zn 3d": 0.002}}, "structure": {"cell": {"a": 5.549, "c": 3.9}, "sites": [["Mo", "1a", 0, 0, 0], ["Pt", "2f", 0, 0.5, 0], ["Pt", "4k", 0.2456, 0.2456, 0.5], ["Zn", "1c", 0.5, 0.5, 0]], "relaxed_in": "r²SCAN", "starting_structure": "a guess, made by putting other elements into another crystal's structure, and relaxing or resizing it with learned potentials"}, "ground_state": {"method": "r²SCAN", "program": "our DFT code", "energy_above_hull_meV_per_atom": 0, "magnetic_order": "none"}, "notes_on_the_results": {"notes": ["Within 1.5 eV of the Fermi level the density of states, per eV and atom and averaged over about 0.1 eV, is highest (1.17) at +0.35 eV. It stays above half of that from +0.08 to +1.03 eV. Within 1.5 eV of the Fermi level it is lowest (0.38) at the upper end of that range.", "The remaining notes are on the crystal's structure and ground state.", "Learned potentials relaxed some other structures of this formula and put them higher, and DFT didn't calculate them, so one may still be lower."]}, "run_times": {"this_property": ["Our DFT code, r²SCAN single point with density of states (8 atoms, 441 k-points, 2,448-point k-mesh for the density of states): 15 s on 16 vCPUs (AMD EPYC)."]}}